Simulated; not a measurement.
{"formula": "CuZn2GaSe4", "space_group": "I-42m", "property": "point defect", "of": {"defect": "N on Se's site"}, "method": {"name": "DD-RSH-CAM supercell at one k-point, with the atoms held where r²SCAN left them after a search in PBEsol, and corrected for its size", "program": "VASP 6.6.1, with our DFT code for the band gap and the permittivities, and pydefect 0.10.1 for the correction", "known_error": "Four deep acceptors' levels were 0.4 to 1.2 eV deeper than measured."}, "notes": ["Charges from +1 to −1 were calculated, in a supercell of 48 atoms whose images lie 10.5 Å apart. There, at one mean-value k-point, away from Γ, VASP relaxed ten defect structures with PBEsol, and then, with r²SCAN, the best at each charge that the defect held. A relaxation stops, often at its first step in the second functional, once it is predicted to gain under 4 meV more in the first or 8 meV in the second, and that gain is counted. One that runs out of steps may have up to 50 meV left. The size correction (after Kumagai and Oba) uses a static permittivity of 10.3 to 10.5 by axis.", "The remaining notes are on the crystal's structure and ground state.", "r²SCAN puts Cu's and Ag's filled d levels too high, so such a compound's gap is typically 0.6 to 1.1 eV too narrow, and can close."], "caution": "Some of these results are doubtful; see the notes after them.", "values": {"stable_charges": null, "transition_levels": null}, "structure": {"cell": {"a": 5.641, "c": 11.197}, "sites": [["Cu", "2a", 0, 0, 0], ["Zn", "4d", 0, 0.5, 0.25], ["Ga", "2b", 0, 0, 0.5], ["Se", "8i", 0.2492, 0.2492, 0.1226]], "relaxed_in": "r²SCAN", "starting_structure": "a calculated one from the Materials Project"}, "ground_state": {"method": "r²SCAN", "program": "our DFT code", "energy_above_hull_meV_per_atom": 4, "magnetic_order": "none"}, "notes_on_the_results": {"notes": ["VASP then ran DD-RSH-CAM on three of the defect's structures and on the perfect cell, with the atoms held. Those are the states that were stable in r²SCAN or might become so, and the hybrid hasn't tested any other charge. The valence-band top is the perfect cell's highest level, moved by r²SCAN's step from its k-point to the true top, and the gap of 2.4 eV is DD-RSH-CAM's by our DFT code. DD-RSH-CAM's share of exact exchange falls from 100% at short range to 13% at long range, which is the inverse of the crystal's electronic permittivity, and is half way between at 0.4 Å. In our tests DD-RSH-CAM gives Cu₂O its measured gap, but makes those of CuCl, CuBr and CuI 0.5 to 0.8 eV too wide.", "Its levels in DD-RSH-CAM aren't settled, since at a charge of 0 a carrier has a wide orbital, which in so small a cell gains up to 0.2 eV too much by exchange with itself.", "Counting from the valence-band top, the study from r²SCAN's energies, in HSE06's gap of 1.8 eV, has (0/−1) shallow, about 0.06 eV from the valence-band top by a hydrogen-like model.", "These further numbers aren't settled. By DD-RSH-CAM's own states, at +1, 0 and −1, (0/−1) lies 0.27 eV above the valence-band top. The energy of so spread a hole depends on the cell. At its one k-point, the perfect crystal's highest filled level lies 0.15 eV below the valence-band top, and the hole gains up to 0.23 eV by exchange with itself."]}, "run_times": {"this_property": ["Our DFT code, r²SCAN DFPT permittivity and Born charges with their ground state (8 atoms, 147 k-points, 8×8×8 k-mesh for the density and further k-points of its own for the field's response): 29 s on 16 vCPUs (AMD EPYC).", "Our DFT code, RPA@r²SCAN dielectric matrix at one q-point with its ground state (8 atoms, 4 k-points, 743 empty bands, 150 eV screening cutoff): 13 s on 16 vCPUs (AMD EPYC).", "Our DFT code, DD-RSH-CAM single point (8 atoms, 75 k-points): 38 s on 16 vCPUs (AMD EPYC).", "Our DFT code, r²SCAN single point (8 atoms, 75 k-points): 8 s on 4 vCPUs (Intel Xeon 6975P-C).", "Our DFT code, HSE06 single point (8 atoms, 75 k-points): 33 s on 16 vCPUs (AMD EPYC).", "Our DFT code, r²SCAN single point with band energies (8 atoms, 5×5×5 k-mesh, bands at 4 k-points): 11 s on 4 vCPUs (AMD EPYC).", "Our DFT code, r²SCAN DFPT Γ-point phonons, permittivity and Born charges with their ground state (8 atoms, 147 k-points, 8×8×8 k-mesh for the density and further k-points of its own for the field's response): 67 s on 16 vCPUs (AMD EPYC).", "pydefect, finite-size charge corrections, 11 runs: 2 to 4 s each on 4 vCPUs (AMD EPYC), summing to 25 s.", "Its runs, timed or not, include those on the perfect crystal, and the semilocal search for the defect's structures."]}}